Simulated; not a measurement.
{"formula": "CuSO4", "space_group": "Pnma", "property": "Bader charges", "method": {"name": "r²SCAN, with Bader's analysis of the density", "program": "our DFT code", "known_error": "In our tests on over 100 crystals, our DFT code's and VASP's mean charges of an element differed by 0.01 e in the median, and by about 0.3 e at most, in perchlorates, where our DFT code's match a calculation with all the electrons."}, "notes": ["Sites are numbered by element in the order of the structure's list, and are given only where an element's atoms differ by 0.05 e or more.", "A Bader charge is not an oxidation state: in a salt it's usually smaller, and in an alloy it also counts how the atoms share the space.", "Our own script averages the atoms' charges, and gives any maximum of the density on a bond between two like atoms of a non-metal or metalloid to those atoms.", "The remaining notes are on the crystal's structure and ground state.", "r²SCAN can choose the wrong magnetic order, or give one to a crystal that really has none."], "caution": "The crystal's structure or ground state is in some doubt; see the notes after the results.", "values": {"mean_charges_e": {"Cu": 1.36, "S": 4.08, "O": -1.36}, "charges_of_unlike_sites_e": {"O1": -1.4, "O2": -1.32, "O3": -1.36}, "mean_basin_volumes_Å3": {"Cu": 9.3, "S": 3.5, "O": 13.8}}, "structure": {"cell": {"a": 8.385, "b": 6.662, "c": 4.878}, "sites": [["Cu", "4a", 0, 0, 0], ["S", "4c", 0.1837, 0.25, 0.447], ["O", "4c", 0.1305, 0.25, 0.7304], ["O", "4c", 0.3662, 0.25, 0.4332], ["O", "8d", 0.1334, 0.0651, 0.3059]], "relaxed_in": "r²SCAN", "starting_structure": "a measured one from the Crystallography Open Database"}, "ground_state": {"method": "r²SCAN", "program": "our DFT code", "energy_above_hull_meV_per_atom": 0, "magnetic_order": "antiferromagnetic"}, "notes_on_the_results": {"notes": ["The remaining notes are on the crystal's structure and ground state.", "Without a U, the gap in r²SCAN of a compound with moments on an open d shell can be several times too narrow."]}, "run_times": {"this_property": ["Our DFT code, r²SCAN single point with Bader charges (24 atoms, 144 k-points, spin-polarised): 30 s on 16 vCPUs (AMD EPYC)."]}}